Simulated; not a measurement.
{"formula": "Ti2Co3Si2", "space_group": "R3m", "property": "plasma frequency and Fermi velocity", "method": {"name": "r²SCAN", "program": "The DFT code and BoltzTraP2 26.3.1", "known_error": "In our tests on 28 metals, its plasma frequencies missed the measured ones by 13% in the median and were mostly too high, most of all in the magnets Fe and FeSn, at 1.7 and 2.6 times the measured."}, "notes": ["BoltzTraP2 interpolated the bands from 266 irreducible k-points. The sums over the Fermi surface are at 300 K, without spin–orbit coupling. The plasma frequency is Drude's, unscreened. All electrons are taken to have one mean free path λ, which isn't calculated. Correlations that make electrons heavier are left out.", "These are the figures of the magnetic order that is given, and can change much with that order.", "The remaining notes are on the crystal's structure and ground state.", "r²SCAN puts the magnetic metals Cr, Fe and Co too low in energy beside many of their compounds, so one that has been made can seem unstable, most of all where that element is among its competing phases.", "r²SCAN can give a metal moments that are too large, or that the real one lacks, and can choose the wrong order."], "caution": "The crystal's structure or ground state is in some doubt; see the notes after the results.", "structure": {"cell": {"a": 3.96, "c": 19.391}, "sites": [["Ti", "3a", 0, 0, 0], ["Ti", "3a", 0, 0, 0.488], ["Co", "3a", 0, 0, 0.1216], ["Co", "3a", 0, 0, 0.6166], ["Co", "3a", 0, 0, 0.8717], ["Si", "3a", 0, 0, 0.2473], ["Si", "3a", 0, 0, 0.7425]], "relaxed_in": "r²SCAN", "starting_structure": "a guess, made by putting other elements into another crystal's structure, and relaxing or resizing it with learned potentials"}, "values": {"plasma_frequency_eV": 1.61, "rms_fermi_velocity_1e5_m_per_s": 1.54, "resistivity_times_mean_free_path_1e-16_ohm_m2": 31.0, "lowest_plasma_frequency_eV": 1.6, "highest_plasma_frequency_eV": 1.64, "resistivity_times_mean_free_path_along_best_axis_1e-16_ohm_m2": 30.7, "resistivity_times_mean_free_path_along_worst_axis_1e-16_ohm_m2": 31.2, "spin_polarisation_of_current_percent": 100}, "ground_state": {"method": "r²SCAN", "program": "dft", "energy_above_hull_meV_per_atom": 48, "magnetic_order": "ferromagnetic", "kind_of_order_is_decided_in_this_method": false}, "notes_on_the_results": {"notes": ["The plasma frequency is 1.60 eV in the ab plane and 1.64 along c, with a root mean square of 1.61.", "The resistivity times λ is 31.2 × 10⁻¹⁶ Ω m² in the ab plane and 30.7 along c, with a harmonic mean of 31.0.", "The mean plasma frequency is 1.61 eV for the majority spin and 0.00 eV for the minority spin, which add in squares. In these sums the two spins have 0.52 and 0.00 states per eV and atom. With one relaxation time, the current's spin polarisation is 100%, in favour of the majority spin.", "The remaining notes are on the crystal's structure and ground state.", "The magnetic order is undecided, since the lowest states are too close to rank with confidence."]}, "run_times": {"this_property": ["r²SCAN single point with band energies, 3 runs (7 atoms, 1,600 k-points, spin-polarised): from 18 s (bands at 98 k-points) to 23 s (bands at 320 k-points) on 16 vCPUs (AMD EPYC), summing to 63 s.", "BoltzTraP2, band interpolation and Boltzmann transport, 2 runs (7 atoms, 5 bands): 3 s (98 irreducible k-points) and 4 s (266 irreducible k-points) on 4 vCPUs (Intel Xeon).", "Together these used 17 vCPU-minutes."]}}